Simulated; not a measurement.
{"formula": "Y2Sc2BCl5", "space_group": "C2/m", "property": "electric field gradients and quadrupole couplings", "method": {"name": "r²SCAN", "program": "dft", "known_error": "In our tests on 74 crystals, 83 quadrupole couplings of various elements lay typically 10% from the measured ones, and within 25% four times in five, though small ones can be far off."}, "notes": ["The gradients are for atoms at rest. Vzz is the tensor's principal value of largest size. A coupling is the size of eQVzz/h, for the isotope's tabulated quadrupole moment Q (Stone, IAEA, INDC(NDS)-0833, 2021). A site's number counts its element's sites in the structure's order."], "caution": "Some of these results are doubtful; see the notes after them.", "values": {"sites": {"Y": {"Vzz_1e21_V_per_m2": 6.74, "asymmetry": 0.56}, "Sc": {"Vzz_1e21_V_per_m2": -3.91, "asymmetry": 0.29, "isotope": "45Sc", "quadrupole_coupling_size_MHz": 20.8, "highest_NQR_line_MHz": 4.41}, "B": {"Vzz_1e21_V_per_m2": -0.3, "asymmetry": 0.37, "isotope": "11B", "quadrupole_coupling_size_MHz": 0.291, "highest_NQR_line_MHz": 0.149}, "Cl1": {"Vzz_1e21_V_per_m2": -6.05, "asymmetry": 0.16, "Vzz_axis": "at 89° to its shortest bond (to Y)", "isotope": "35Cl", "quadrupole_coupling_size_MHz": 12.0, "highest_NQR_line_MHz": 6.0}, "Cl2": {"Vzz_1e21_V_per_m2": 2.05, "asymmetry": 0.66, "Vzz_axis": "along a", "isotope": "35Cl", "quadrupole_coupling_size_MHz": 4.05, "highest_NQR_line_MHz": 2.17}, "Cl3": {"Vzz_1e21_V_per_m2": -1.56, "asymmetry": 0.59, "Vzz_axis": "towards a neighbouring Y", "isotope": "35Cl", "quadrupole_coupling_size_MHz": 3.08, "highest_NQR_line_MHz": 1.63}}}, "structure": {"cell": {"a": 16.41, "b": 3.709, "c": 7.834, "beta": 103.59}, "sites": [["Y", "4i", 0.5005, 0, 0.2193], ["Sc", "4i", 0.1454, 0, 0.0756], ["B", "2a", 0, 0, 0], ["Cl", "2c", 0, 0, 0.5], ["Cl", "4i", 0.3254, 0, 0.145], ["Cl", "4i", 0.3277, 0, 0.6855]], "relaxed_in": "r²SCAN", "starting_structure": "a calculated one from the Open Quantum Materials Database"}, "ground_state": {"method": "r²SCAN", "program": "dft", "energy_above_hull_meV_per_atom": 21, "magnetic_order": "none"}, "notes_on_the_results": {"notes": ["By Löwdin's projections, Cl1's p orbital along the axis of Vzz holds 1.90 electrons, and the two across it 1.79 each on average; Cl2's p orbital along the axis of Vzz holds 1.80 electrons, and the two across it 1.84 each on average; Cl3's p orbital along the axis of Vzz holds 1.83 electrons, and the two across it 1.81 each on average. These counts move charge from anions to cations, so they compare only between sites with like neighbours, and to about 0.03 electron. In our tests an imbalance of under 0.2 electron followed the gradient poorly.", "At Y, Sc and B, a coarser mesh of k-points may change the gradient by up to a quarter, or by 0.04 × 10²¹ V/m² where it is small."]}, "run_times": {"this_property": ["r²SCAN single point with electric field gradients, 2 runs (10 atoms): 18 s (972 k-points) and 30 s (2,000 k-points) on 16 vCPUs (Intel Xeon).", "r²SCAN single point (10 atoms, 450 k-points): 15 s on 16 vCPUs (Intel Xeon).", "Together these used 17 vCPU-minutes."]}}